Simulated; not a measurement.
{"formula": "Mn3Sb4(N2H4)2(OH)2S8", "space_group": "P-1", "property": "orbital make-up of the electronic states", "method": {"name": "r²SCAN+rVV10, with Löwdin's projections of the states", "program": "our DFT code", "known_error": "In our tests on 61 crystals, our DFT code and VASP agreed within 0.05 eV on a centre and 1 point on a share nine times in ten, but another choice of orbitals often changes a share by 10 to 60% of itself, and typically moves a centre by 0.1 eV, or by 0.3 for an early metal's d and 0.7 for a metal's p."}, "notes": ["Our DFT code projects the states on free atoms' orbitals, made orthogonal by Löwdin's method, and our own script averages over energy, so counts and shares are approximate.", "A shell's centre is the mean energy of the middle 80% of its filled states, over all its element's atoms, and its marks are the means around their 10% and 90% points. Its count includes its share of the bonds, so a formally empty shell has one too.", "What a shell has below the lowest energy that is counted, as in the 2s bands of N, O and F, is left out, so its count can be short.", "Energies are from the valence-band top, and states are counted down to −12 eV, or −17 for Sb 5s. A shell may have gaps between its marks, so its centre is a mean and needn't be a level. Weight in a distant band can pull a mark far out, and the centre too.", "The shares of the highest filled and the lowest empty state are means over any states that are degenerate with them. Those within 0.3 eV can differ, since a flatter band nearby can outweigh that state.", "The rest of the states lies in shells that aren't named, such as most elements' outer s, or in no orbital, as between the atoms. Most metals' empty p shells aren't projected on, so their neighbours' counts and shares take in part of that weight.", "These states are calculated without spin–orbit coupling, which would split Sb 5p.", "The remaining notes are on the crystal's structure and ground state.", "Without a U, the gap in r²SCAN+rVV10 of a compound with moments on an open d shell can be several times too narrow.", "r²SCAN+rVV10 can choose the wrong magnetic order, or give one to a crystal that really has none."], "values": {"filled_shells": {"Mn 3d": {"electrons_per_atom": 5.2, "centre_eV": -2.36, "lower_mark_eV": -4.6, "upper_mark_eV": -0.4}, "Sb 5s": {"electrons_per_atom": 1.8, "centre_eV": -8.79, "lower_mark_eV": -14.3, "upper_mark_eV": -2.1}, "Sb 5p": {"electrons_per_atom": 2.1, "centre_eV": -3.76, "lower_mark_eV": -5.3, "upper_mark_eV": -1.6}, "O 2p": {"electrons_per_atom": 5.2, "centre_eV": -5.21, "lower_mark_eV": -7.9, "upper_mark_eV": -2.2}, "N 2p": {"electrons_per_atom": 3.8, "centre_eV": -6.97, "lower_mark_eV": -9.8, "upper_mark_eV": -2.9}, "H 1s": {"electrons_per_atom": 0.4, "centre_eV": -7.98, "lower_mark_eV": -9.8, "upper_mark_eV": -3.8}, "S 3p": {"electrons_per_atom": 4.7, "centre_eV": -2.91, "lower_mark_eV": -5.8, "upper_mark_eV": -1.2}}, "shares_within_0.3_eV_of_the_valence_band_top_percent": {"Mn 3d": 48, "S 3p": 25, "N 2p": 10, "O 2p": 8, "Sb 5p": 2, "Sb 5s": 1, "H 1s": 1, "the rest": 5}, "shares_within_0.3_eV_of_the_conduction_band_bottom_percent": {"Sb 5p": 50, "S 3p": 28, "Sb 5s": 7, "Mn 3d": 2, "H 1s": 1, "the rest": 13}, "shares_of_the_highest_filled_state_percent": {"Mn 3d": 60, "N 2p": 17, "O 2p": 12, "S 3p": 2, "H 1s": 1, "the rest": 7}, "shares_of_the_lowest_empty_state_percent": {"Sb 5p": 50, "S 3p": 28, "Sb 5s": 7, "Mn 3d": 2, "H 1s": 1, "the rest": 12}}, "structure": {"cell": {"a": 6.058, "b": 6.287, "c": 12.287, "alpha": 80.98, "beta": 90.21, "gamma": 82.8}, "sites": [["Mn", "1a", 0, 0, 0], ["Mn", "2i", 0.0584, 0.4711, 0.1297], ["Sb", "2i", 0.1604, 0.2267, 0.4603], ["Sb", "2i", 0.3616, 0.7349, 0.3012], ["O", "2i", 0.1343, 0.2992, 0.9957], ["N", "2i", 0.1995, 0.9309, 0.8525], ["N", "2i", 0.2423, 0.7044, 0.8408], ["H", "2i", 0.1139, 0.0085, 0.7827], ["H", "2i", 0.3142, 0.6947, 0.7661], ["H", "2i", 0.2916, 0.2787, 0.9777], ["H", "2i", 0.3476, 0.9939, 0.8523], ["H", "2i", 0.3606, 0.6325, 0.899], ["S", "2i", 0.0094, 0.3798, 0.6865], ["S", "2i", 0.2325, 0.8236, 0.5526], ["S", "2i", 0.2702, 0.1354, 0.2717], ["S", "2i", 0.3565, 0.7327, 0.1016]], "relaxed_in": "r²SCAN+rVV10", "starting_structure": "a calculated one from the Materials Cloud three-dimensional crystals database, as copied in the data set Massive Atomic Diversity"}, "ground_state": {"method": "r²SCAN+rVV10", "program": "our DFT code", "energy_above_hull_meV_per_atom": 72, "magnetic_order": "antiferromagnetic"}, "run_times": {"this_property": ["Our DFT code, r²SCAN+rVV10 single point with density of states (62 atoms, 36 k-points, 225-point k-mesh for the density of states, spin-polarised): 8.0 min on 16 vCPUs (AMD EPYC)."]}}